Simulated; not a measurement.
{"formula": "CeZn3", "space_group": "Pnma", "property": "orbital make-up of the electronic states", "method": {"name": "r²SCAN, with Löwdin's projections of the states", "program": "our DFT code", "known_error": "In our tests on 61 crystals, our DFT code and VASP agreed within 0.05 eV on a centre and 1 point on a share nine times in ten, but another choice of orbitals often changes a share by 10 to 60% of itself, and typically moves a centre by 0.1 eV, or by 0.3 for an early metal's d and 0.7 for a metal's p."}, "notes": ["Our DFT code projects the states on free atoms' orbitals, made orthogonal by Löwdin's method, and our own script averages over energy, so counts and shares are approximate.", "A shell's centre is the mean energy of the middle 80% of its filled states, over all its element's atoms, and its marks are the means around their 10% and 90% points. Its count includes its share of the bonds, so a formally empty shell has one too.", "In our tests against measurement (in arXiv:1505.05245 and arXiv:2007.11150), r²SCAN put the d states of Zn and Cd 1.6 to 3.2 eV too high.", "Energies are from the Fermi level, and states are counted down to −12 eV, or −17 for Ce 5d and Zn 3d. A shell may have gaps between its marks, so its centre is a mean and needn't be a level. Weight in a distant band can pull a mark far out, and the centre too.", "Densities of states are of both spins, and are converged to about 5%, except beside narrow peaks and in dips. Those at the Fermi level are averaged over about 0.1 eV, so beside a steep edge they take in its tail.", "The rest of the states lies in shells that aren't named, such as most elements' outer s, or in no orbital, as between the atoms. Most metals' empty p shells aren't projected on, so their neighbours' counts and shares take in part of that weight.", "The d shell of Ce is wide enough to take in part of the neighbours' states, so its weight in the filled states and at the Fermi level can be too high.", "These states are calculated without spin–orbit coupling, which would split Ce 4f.", "The remaining notes are on the crystal's structure and ground state.", "r²SCAN leaves the 4f electron of trivalent Ce at the Fermi level, which can make an insulator a metal. A partly filled 4f shell has several states in r²SCAN, and a calculation can end in one that is up to 0.1 eV per atom above the lowest.", "r²SCAN can give a metal moments that are too large, or that the real one lacks, and can choose the wrong order."], "values": {"filled_shells": {"Ce 5d": {"electrons_per_atom": 3.1, "centre_eV": -1.99, "lower_mark_eV": -5.8, "upper_mark_eV": -0.2}, "Ce 4f": {"electrons_per_atom": 1.2, "centre_eV": -0.31, "lower_mark_eV": -1.3, "upper_mark_eV": -0.1}, "Zn 3d": {"electrons_per_atom": 9.9, "centre_eV": -7.26, "lower_mark_eV": -7.7, "upper_mark_eV": -6.8}}, "states_at_the_fermi_level_per_eV_per_atom": 0.94, "mean_states_per_eV_per_atom_in_ranges_from_the_fermi_level": {"−1.5 to 0 eV": 0.7, "−0.3 to 0 eV": 1.21, "0 to 0.3 eV": 0.59, "0 to 1.5 eV": 1.57}, "shares_at_the_fermi_level_percent": {"Ce 4f": 40, "Ce 5d": 31, "Zn 3d": 1, "the rest": 29}, "states_at_the_fermi_level_per_eV_per_atom_of_its_element": {"Ce 5d": 1.15, "Ce 4f": 1.48, "Zn 3d": 0.011}}, "structure": {"cell": {"a": 6.559, "b": 4.57, "c": 10.289}, "sites": [["Ce", "4c", 0.2417, 0.25, 0.1516], ["Zn", "4c", 0.0704, 0.25, 0.8627], ["Zn", "4c", 0.2592, 0.25, 0.4531], ["Zn", "4c", 0.4498, 0.25, 0.8773]], "relaxed_in": "r²SCAN", "starting_structure": "a calculated one from the Materials Project"}, "ground_state": {"method": "r²SCAN", "program": "our DFT code", "energy_above_hull_meV_per_atom": 6, "magnetic_order": "antiferromagnetic"}, "notes_on_the_results": {"notes": ["Within 1.5 eV of the Fermi level the density of states, per eV and atom and averaged over about 0.1 eV, is highest (4.92) at the upper end of that range. Within 1.5 eV of the Fermi level it is lowest (0.23) at the lower end of that range."]}, "run_times": {"this_property": ["Our DFT code, r²SCAN single point with density of states (32 atoms, 96 k-points, 560-point k-mesh for the density of states, spin-polarised): 10 min on 16 vCPUs (AMD EPYC)."]}}